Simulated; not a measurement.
{"property": "formation energy and charge levels of a defect in a 2D semiconductor or insulator", "host": "monolayer WSe₂ (2H)", "formula": "WSe2", "defect": "Zn on a site of W beside an adatom of H", "symbol": "Zn_W–H_ad", "series": ["Atoms on a site of W, beside an adatom of H, in monolayer WSe₂, with what is put in changing", "Monolayers with Zn on the site of a cation beside H as an adatom, with the host changing"], "method": "Plane-wave PAW DFT in our DFT code, on a free-standing monolayer that repeats only in its plane, with no symmetry and no vibrations. r²SCAN+rVV10 made 111 rough relaxations in a cell of 48 sites at one k-point, from different sites, remade bonds, random moves and net spins, and from the lowest neutral shapes among 120 relaxations in a learned potential. The search had no starts from the learned potential PET-MAD. In 3,051 other cases its starts gave a neutral form over 0.1 eV (4% of a typical gap) below the other first starts' in 1.0%, and such a form of another defect in 2.4%. That test covered only neutral states. r²SCAN+rVV10 relaxed the lowest few at each charge in the main cell of 108 sites at Γ, and HSE06, which has no dispersion here, relaxed the lowest few of those, and each charge's shape at the next. r²SCAN+rVV10 also tried HSE06's lowest. rev-vdW-DF2 relaxed only r²SCAN+rVV10's lowest, or failing that HSE06's. Each of these three functionals has its own lattice, which is held. Forces were brought under 0.025 eV/Å. The charges from −2 to +2 were tried. The screened hybrid is a single point on HSE06's structure. It is r²SCAN with a share of exact exchange that follows the sheet's calculated screening, from 6% at short range to 100% at long range. Spin–orbit coupling is only in the values that name it, which are single points with any moment along the normal. Each listed charge's lowest state in the main cell was tested by our DFT code's search for lower electronic states. A charged cell is corrected to a lone defect by our own form of the dielectric-slab correction (after Komsa and others, Phys. Rev. X 4, 031044), with r²SCAN+rVV10's static polarisabilities and the far atoms' potentials.", "lab_check_and_known_error": "This kind missed its lab check for levels, sites and ionisation energies, and passed it for the type of doping. The levels were measured by tunnelling in Mo and W dichalcogenides on substrates, while these sheets are free, and are themselves uncertain by 0.1 to 0.35 eV. With spin–orbit shifts added, HSE06's one-electron levels missed 21 measured depths by 0.30 eV on average (14% of the gap, against a mark of 10%), mostly by being shallower, and ordered 87% of clearly different pairs rightly. Its charge transition levels missed 12 by 0.29 eV (15%), the screened hybrid's by 0.27 (14%), and both ordered only 55% rightly. HSE06 had the measured type of doping in 24 of 26 cases, and the site, shape or spin in 10 of 14, some of them measured on thicker crystals, and two hosts' ionisation energies missed by 3% on average. Before doubtful measurements were set aside those were 25 of 29, 10 of 15 and, for three hosts, 6%. No formation energy was checked against a measurement. In r²SCAN+rVV10, and mostly in Mo and W dichalcogenides, a cell about twice as large moved formation energies and levels by 0.02 eV on average (under 1% of the mean energy or gap), though a shallow carrier's can move by 0.2. In that functional VASP repeated 49 formation energies to 0.02 eV on average (0.7% of their mean size), and 99 levels to under 0.01 eV (0.3% of the gap). In 59 cases from across this kind, a search with three times the starts found an HSE06 state that was over 0.1 eV lower (4% of a typical gap) at 10 of 195 charges, by up to 0.85 eV, though at none in a Mo or W dichalcogenide.", "definitions": "A defect counts as named while its guests stay near their sites and no other atom leaves its own by most of a bond. Other defects of the same atoms, such as swaps, weren't searched in full. Charge transition levels are thermodynamic, between the lowest shapes and spins found at each charge, and include the weakly screened energy of charging a sheet in vacuum. Of the band gaps, only the screened hybrid's and G₀W₀'s have that energy too, so a level just beyond another method's edge (a negative depth) can be inside a free sheet's gap. The screened hybrid's depths can be a few tenths of an eV too large, as its gap is mostly wider than G₀W₀'s and lacks spin–orbit coupling. A substrate or a dielectric would narrow the gap, and make donors and acceptors shallower. A carrier spreads over the cell if its mean weight on the outer half of the atoms is over 60% of that on all. A charge that is only such a carrier isn't counted, and a method that doesn't hold a charge has no value for its levels. A defect that is positive at mid-gap acts as a donor, and one that is negative as an acceptor, while a neutral one may still be a deep trap. There two charges are given where a level lies within 0.1 eV, and a neutral defect's spread carrier counts as given up. The screening length is 2π times the in-plane polarisability. One-electron levels are Kohn–Sham eigenvalues above that method's valence band, aligned by the far atoms with no charge correction. They're among the ten bands on either side of the last filled one, less those that spread over the cell. Without spin or spin–orbit coupling each holds two electrons. HSE06's solid reservoirs have r²SCAN+rVV10's cells, which are scaled to its own minimum unless they hold layers, chains or molecules. In a limit that is rich in one of the host's elements, the monolayer sets the other's, and no further compound is considered. A method in which the monolayer is unstable against its elements has no such limits. Heights count from the bent sheet, and nearest atoms are in Å from the defect's middle, with z along the normal. Moments are Hirshfeld's. A small v is a vacancy.", "notes": ["In HSE06 and r²SCAN+rVV10 neutral Zn_W–H_ad is metastable, since the same atoms are lower as another defect, which is described at the end. No barrier between them was calculated, and no other neutral value is of that form.", "Zn_W–H_ad(+1) has another spin within 0.05 eV in HSE06, so its spin is undecided.", "Zn_W–H_ad(0) has another spin within 0.05 eV in HSE06, so its spin is undecided.", "Zn_W–H_ad(-1) has another spin within 0.05 eV in HSE06, so its spin is undecided.", "In HSE06 the level to the charge +2 lies well inside the valence band, and isn't listed.", "In HSE06 the charge +1 is stable over less than 0.15 eV, which is within the method's error.", "In HSE06 the charge -2 is stable over less than 0.15 eV, which is within the method's error."], "host_values": {"lattice_constants_Å": {"HSE06": [3.287], "r²SCAN+rVV10": [3.299], "rev-vdW-DF2": [3.304]}, "bonds_in_HSE06_Å": {"W–Se": [2.52]}, "band_gap_eV": {"HSE06": 2.08, "screened hybrid": 2.58, "r²SCAN+rVV10": 1.7, "rev-vdW-DF2": 1.6, "r²SCAN+rVV10 with spin–orbit coupling": 1.41, "G₀W₀ from r²SCAN, on HSE06's structure": 2.35}, "valence_band_from_the_vacuum_eV": {"HSE06": -5.47, "screened hybrid": -5.77, "r²SCAN+rVV10": -5.34, "rev-vdW-DF2": -5.31, "r²SCAN+rVV10 with spin–orbit coupling": -5.09}, "static_screening_length_in_r²SCAN+rVV10_Å": 44.1, "formation_energy_eV_per_formula_unit": {"HSE06": -1.94, "r²SCAN+rVV10": -1.62, "rev-vdW-DF2": -1.48}}, "formation_energy_when_neutral_eV": {"caution": "Some of these results are doubtful; see the notes after them.", "from hcp Zn, H₂ gas and bcc W": {"HSE06": 4.25, "r²SCAN+rVV10": 3.92, "rev-vdW-DF2": 4.07}, "on the two limits": "They are lower bounds, since a guest's own compounds with the host's elements may form first, which can raise them by several eV.", "W-rich, with Zn from hcp Zn and H from H₂ gas": {"HSE06": 4.25, "r²SCAN+rVV10": 3.92, "rev-vdW-DF2": 4.07}, "Se-rich, with Zn from hcp Zn and H from H₂ gas": {"HSE06": 2.3, "r²SCAN+rVV10": 2.3, "rev-vdW-DF2": 2.59}, "notes_on_the_results": {"caution": ["At the charge 0 the same atoms were 0.1 eV lower as another defect, in HSE06, which isn't counted."]}}, "energy_to_part_it_into_its_two_neutral_defects_eV": {"HSE06": 2.17, "r²SCAN+rVV10": 2.08, "rev-vdW-DF2": 1.96}, "charge_with_the_Fermi_level_at_mid_gap": {"HSE06": "0", "screened hybrid": "0", "r²SCAN+rVV10": "0", "rev-vdW-DF2": "0"}, "charges_stable_within_the_gap": {"HSE06": [1, 0, -1, -2], "screened hybrid": [1, 0, -1, -2]}, "charge_transition_levels": [{"transition": "(+1/0)", "caution": "Some of these results are doubtful; see the notes after them.", "from_the_vacuum_eV": {"HSE06": -5.41, "screened hybrid": -5.42, "r²SCAN+rVV10": -5.39, "rev-vdW-DF2": -5.3, "r²SCAN+rVV10 with spin–orbit coupling": -5.27}, "above_the_valence_band_eV": {"HSE06": 0.06, "screened hybrid": 0.34, "r²SCAN+rVV10": -0.05, "rev-vdW-DF2": 0.01, "r²SCAN+rVV10 with spin–orbit coupling": -0.18}, "below_the_conduction_band_eV": {"HSE06": 2.01, "screened hybrid": 2.23, "r²SCAN+rVV10": 1.75, "rev-vdW-DF2": 1.59, "r²SCAN+rVV10 with spin–orbit coupling": 1.6}, "notes_on_the_results": {"caution": ["At the charge 0 the same atoms were 0.1 eV lower as another defect, in HSE06, which isn't counted."]}}, {"transition": "(0/-1)", "caution": "Some of these results are doubtful; see the notes after them.", "from_the_vacuum_eV": {"HSE06": -4.24, "screened hybrid": -4.26, "r²SCAN+rVV10": -4.29, "rev-vdW-DF2": -4.39, "r²SCAN+rVV10 with spin–orbit coupling": -4.28}, "above_the_valence_band_eV": {"HSE06": 1.23, "screened hybrid": 1.5, "r²SCAN+rVV10": 1.06, "rev-vdW-DF2": 0.93, "r²SCAN+rVV10 with spin–orbit coupling": 0.81}, "below_the_conduction_band_eV": {"HSE06": 0.84, "screened hybrid": 1.07, "r²SCAN+rVV10": 0.64, "rev-vdW-DF2": 0.67, "r²SCAN+rVV10 with spin–orbit coupling": 0.6}, "notes_on_the_results": {"caution": ["At the charge 0 the same atoms were 0.1 eV lower as another defect, in HSE06, which isn't counted."]}}, {"transition": "(-1/-2)", "caution": "Some of these results are doubtful; see the notes after them.", "from_the_vacuum_eV": {"HSE06": -3.41, "screened hybrid": -3.44, "r²SCAN+rVV10": -3.46, "rev-vdW-DF2": -3.53, "r²SCAN+rVV10 with spin–orbit coupling": -3.44}, "above_the_valence_band_eV": {"HSE06": 2.07, "screened hybrid": 2.33, "r²SCAN+rVV10": 1.89, "rev-vdW-DF2": 1.79, "r²SCAN+rVV10 with spin–orbit coupling": 1.65}, "below_the_conduction_band_eV": {"HSE06": 0.01, "screened hybrid": 0.25, "r²SCAN+rVV10": -0.19, "rev-vdW-DF2": -0.19, "r²SCAN+rVV10 with spin–orbit coupling": -0.24}, "notes_on_the_results": {"caution": ["At the charge -2 the same atoms were 0.2 eV lower as another defect, in r²SCAN+rVV10's rough search, which isn't counted."]}}], "agreement_of_the_methods": "HSE06, r²SCAN+rVV10 and rev-vdW-DF2 agree on the sign of the formation energy from the elements, and span 0.33 eV, or 8% of the largest. HSE06, screened hybrid, r²SCAN+rVV10 and rev-vdW-DF2 agree on its charge at mid-gap. From the vacuum, the 4 functionals' (+1/0) levels span 0.12 eV, or 6% of HSE06's gap. From the vacuum, the 4 functionals' (0/-1) levels span 0.15 eV, or 7% of HSE06's gap. From the vacuum, the 4 functionals' (-1/-2) levels span 0.12 eV, or 6% of HSE06's gap.", "states": [{"charge": 1, "method": "HSE06", "net_spin_μB": 2, "structure": "One Zn lies 0.35 Å along the normal and 0.41 Å sideways from a site of W, with 5 Se at 2.45 (×2), 2.51, 2.56 and 2.61 Å and 2 W at 3.05 and 3.07 Å. From it, that site's other neighbours are 1 Se at 3.25 Å. One H lies 1.21 Å beyond the sheet's outer plane of atoms, leaning from its nearest atom, with 1 Se at 1.48 Å. The Zn and the H are 4.72 Å apart.", "largest_moments_μB": ["W 0.46", "W 0.36", "W 0.31", "W 0.28", "Se 0.08", "Se 0.07", "Zn 0.06"], "Bader_charges_e": ["Zn +0.79", "H -0.07"], "one_electron_levels_in_the_gap_eV": {"HSE06": ["0.09: up, filled, 64% on W, 34% on Se", "0.14: up, filled, 62% on W, 35% on Se", "0.66: up, empty, 62% on W, 36% on Se", "1.76: up, empty, 73% on W, 26% on Se", "2.01: up, empty, 53% on W, 44% on Se", "0.73: down, empty, 60% on W, 37% on Se", "0.94: down, empty, 62% on W, 35% on Se", "1.18: down, empty, 64% on W, 32% on Se", "2.00: down, empty, 68% on W, 30% on Se"], "r²SCAN+rVV10 with spin–orbit coupling": ["0.18: empty", "0.32: empty", "0.47: empty", "0.53: empty", "1.17: empty", "1.38: empty"]}, "charge_correction_eV": 0.74, "nearest_atoms": ["Zn 1.45 0.86 -0.38", "H -1.45 -0.86 2.92", "Se -0.63 -0.39 1.78", "Se -0.54 -0.30 -1.36", "Se 2.74 -0.32 1.50", "Se 2.93 -0.45 -1.84", "Se 1.08 2.81 -1.82", "Se 1.08 2.61 1.52", "Se -2.25 -3.24 1.76", "Se -3.94 -0.33 1.78", "W 4.48 0.61 -0.11", "W 2.78 3.61 -0.10", "W -0.63 -2.34 0.11", "W -2.34 0.58 0.11", "W 2.82 -2.29 -0.04", "W -0.54 3.65 -0.01", "Se 4.41 2.56 -1.74", "Se -2.15 2.56 1.67", "Se 1.16 -3.18 1.67", "Se 4.36 2.53 1.55"], "next_states_found": [{"higher_by_eV": {"HSE06": 0.01}, "net_spin_μB": 0, "structure": "One Zn lies 0.37 Å along the normal and 0.40 Å sideways from a site of W, with 5 Se at 2.46 (×2), 2.50, 2.57 and 2.62 Å and 2 W at 3.06 Å. From it, that site's other neighbours are 1 Se at 3.25 Å. One H lies 1.20 Å beyond the sheet's outer plane of atoms, leaning from its nearest atom, with 1 Se at 1.48 Å. The Zn and the H are 4.72 Å apart. Its moments are opposed (a broken-symmetry state), so this isn't a true gap between multiplets."}, {"higher_by_eV": {"HSE06": 0.1}, "net_spin_μB": 2, "structure": "One Zn lies 0.38 Å along the normal and 0.41 Å sideways from a site of W, with 5 Se at 2.45 (×2), 2.49, 2.60 and 2.63 Å and 2 W at 3.05 and 3.07 Å. From it, that site's other neighbours are 1 Se at 3.58 Å. One H lies 1.68 Å along the normal and 0.82 Å sideways from a site of W, with 1 Se at 1.49 Å. The Zn and the H are 2.43 Å apart."}]}, {"charge": 0, "method": "HSE06", "net_spin_μB": 3, "structure": "One Zn lies 0.30 Å along the normal and 0.40 Å sideways from a site of W, with 5 Se at 2.47 (×2), 2.49 and 2.57 (×2) Å and 2 W at 3.06 Å. From it, that site's other neighbours are 1 Se at 3.18 Å. One H lies 1.19 Å beyond the sheet's outer plane of atoms, leaning from its nearest atom, with 1 Se at 1.48 Å. The Zn and the H are 4.64 Å apart.", "largest_moments_μB": ["W 0.46", "W 0.46", "W 0.34", "W 0.34", "W 0.30", "W 0.30", "Se 0.12"], "Bader_charges_e": ["Zn +0.80", "H -0.09"], "one_electron_levels_in_the_gap_eV": {"HSE06": ["0.14: up, filled, 62% on W, 34% on Se", "0.20: up, filled, 63% on W, 36% on Se", "0.26: up, filled, 58% on W, 38% on Se", "1.78: up, empty, 73% on W, 26% on Se", "2.05: up, empty, 53% on W, 44% on Se", "1.09: down, empty, 58% on W, 38% on Se", "1.21: down, empty, 63% on W, 35% on Se", "1.29: down, empty, 64% on W, 31% on Se, 5% on Zn"], "r²SCAN+rVV10 with spin–orbit coupling": ["0.18: filled", "0.47: empty", "0.63: empty", "0.66: empty", "1.22: empty"]}, "nearest_atoms": ["Zn 1.45 0.84 -0.31", "H -1.45 -0.84 2.90", "Se -0.62 -0.36 1.78", "Se -0.50 -0.29 -1.37", "Se 1.07 2.77 -1.81", "Se 2.93 -0.46 -1.81", "Se 2.78 -0.35 1.54", "Se 1.09 2.59 1.54", "Se -2.25 -3.23 1.76", "Se -3.92 -0.33 1.76", "W 4.49 0.59 -0.09", "W 2.76 3.60 -0.09", "W -0.62 -2.32 0.10", "W -2.32 0.62 0.10", "W -0.57 3.61 -0.03", "W 2.84 -2.30 -0.03", "Se 4.39 2.54 -1.72", "Se 1.16 -3.17 1.68", "Se -2.17 2.59 1.68", "Se 4.36 2.52 1.56"], "next_states_found": [{"higher_by_eV": {"HSE06": 0.05}, "net_spin_μB": 1, "structure": "One Zn lies 0.30 Å along the normal and 0.39 Å sideways from a site of W, with 5 Se at 2.47 (×2), 2.49 and 2.58 (×2) Å and 2 W at 3.06 Å. From it, that site's other neighbours are 1 Se at 3.17 Å. One H lies 1.18 Å beyond the sheet's outer plane of atoms, leaning from its nearest atom, with 1 Se at 1.48 Å. The Zn and the H are 4.65 Å apart. Its moments are opposed (a broken-symmetry state), so this isn't a true gap between multiplets."}, {"higher_by_eV": {"HSE06": 0.12}, "net_spin_μB": 3, "structure": "One Zn lies 0.33 Å along the normal and 0.41 Å sideways from a site of W, with 5 Se at 2.46 (×2), 2.48 and 2.60 (×2) Å and 2 W at 3.06 Å. From it, that site's other neighbours are 1 Se at 3.50 Å. One H lies 1.69 Å along the normal and 0.77 Å sideways from a site of W, with 1 Se at 1.49 Å. The Zn and the H are 2.37 Å apart."}]}, {"charge": -1, "method": "HSE06", "net_spin_μB": 2, "structure": "One Zn lies 0.28 Å along the normal and 0.40 Å sideways from a site of W, with 5 Se at 2.48 (×3), 2.56 and 2.58 Å and 2 W at 3.06 Å. From it, that site's other neighbours are 1 Se at 3.13 Å. One H lies 1.16 Å beyond the sheet's outer plane of atoms, leaning from its nearest atom, with 1 Se at 1.48 Å. The Zn and the H are 4.60 Å apart.", "largest_moments_μB": ["W 0.46", "W 0.40", "W 0.31", "W 0.25", "W 0.11", "W -0.08", "Se 0.06"], "Bader_charges_e": ["Zn +0.81", "H -0.10"], "one_electron_levels_in_the_gap_eV": {"HSE06": ["0.30: up, filled, 61% on W, 35% on Se", "0.43: up, filled, 54% on W, 42% on Se", "0.55: up, filled, 64% on W, 33% on Se", "1.91: up, empty, 67% on W, 31% on Se", "0.07: down, filled, 81% on Se, 13% on W, 6% on Zn", "0.62: down, filled, 61% on W, 36% on Se", "1.30: down, empty, 58% on W, 39% on Se", "1.35: down, empty, 64% on W, 32% on Se"], "r²SCAN+rVV10 with spin–orbit coupling": ["0.10: filled", "0.25: filled", "0.37: filled", "0.41: filled", "0.68: empty", "0.75: empty"]}, "charge_correction_eV": 0.74, "nearest_atoms": ["Zn 1.43 0.86 -0.30", "H -1.43 -0.86 2.86", "Se -0.58 -0.37 1.75", "Se -0.48 -0.28 -1.39", "Se 2.75 -0.34 1.53", "Se 2.89 -0.47 -1.79", "Se 1.07 2.80 -1.81", "Se 1.08 2.62 1.54", "Se -2.22 -3.22 1.73", "Se -3.91 -0.33 1.75", "W 4.47 0.57 -0.08", "W 2.75 3.61 -0.09", "W -2.31 0.60 0.09", "W -0.55 -2.34 0.10", "W 2.77 -2.33 -0.03", "W -0.56 3.64 -0.03", "Se 4.37 2.52 -1.71", "Se 1.15 -3.22 1.70", "Se -2.15 2.57 1.66", "Se 4.34 2.51 1.56"], "next_states_found": [{"higher_by_eV": {"HSE06": 0.03}, "net_spin_μB": 0, "structure": "One Zn lies 0.30 Å along the normal and 0.40 Å sideways from a site of W, with 5 Se at 2.48 (×3), 2.56 and 2.58 Å and 2 W at 3.06 Å. From it, that site's other neighbours are 1 Se at 3.14 Å. One H lies 1.16 Å beyond the sheet's outer plane of atoms, leaning from its nearest atom, with 1 Se at 1.48 Å. The Zn and the H are 4.62 Å apart. Its moments are opposed (a broken-symmetry state), so this isn't a true gap between multiplets."}, {"higher_by_eV": {"HSE06": 0.05}, "net_spin_μB": 2, "structure": "One Zn lies 0.33 Å along the normal and 0.55 Å sideways from a site of W, with 5 Se at 2.45 (×2), 2.56 and 2.58 (×2) Å and 2 W at 2.91 Å. From it, that site's other neighbours are 1 Se at 3.61 Å. One H lies 1.65 Å along the normal and 0.77 Å sideways from a site of W, with 1 Se at 1.49 Å. The Zn and the H are 2.42 Å apart."}]}, {"charge": -2, "method": "HSE06", "net_spin_μB": 1, "structure": "One Zn lies 0.26 Å along the normal and 0.53 Å sideways from a site of W, with 5 Se at 2.46 (×2), 2.52, 2.55 and 2.57 Å and 2 W at 2.94 Å. From it, that site's other neighbours are 1 Se at 3.22 Å. One H lies 1.16 Å beyond the sheet's outer plane of atoms, leaning from its nearest atom, with 1 Se at 1.49 Å. The Zn and the H are 4.69 Å apart.", "largest_moments_μB": ["W 0.48", "W 0.29", "W 0.05"], "Bader_charges_e": ["Zn +0.79", "H -0.12"], "one_electron_levels_in_the_gap_eV": {"HSE06": ["0.18: up, filled, 78% on Se, 15% on W, 6% on Zn", "0.46: up, filled, 58% on W, 38% on Se", "0.67: up, filled, 55% on W, 41% on Se", "0.81: up, filled, 61% on W, 35% on Se", "2.02: up, empty, 62% on W, 37% on Se", "0.21: down, filled, 81% on Se, 13% on W, 7% on Zn", "0.72: down, filled, 53% on W, 42% on Se", "0.82: down, filled, 61% on W, 35% on Se", "1.46: down, empty, 63% on W, 34% on Se"], "r²SCAN+rVV10 with spin–orbit coupling": ["0.06 (×2): filled", "0.27: filled", "0.46 (×2): filled", "0.60 (×2): filled", "0.84: empty"]}, "charge_correction_eV": 2.98, "nearest_atoms": ["Zn 1.49 0.89 -0.28", "H -1.49 -0.89 2.87", "Se -0.64 -0.40 1.75", "Se -0.51 -0.30 -1.34", "Se 2.83 -0.50 -1.80", "Se 2.69 -0.37 1.55", "Se 1.00 2.76 -1.81", "Se 1.03 2.60 1.55", "Se -2.30 -3.26 1.74", "Se -3.98 -0.37 1.76", "W 4.40 0.61 -0.09", "W 2.74 3.54 -0.09", "W -2.38 0.54 0.09", "W -0.64 -2.37 0.10", "W 2.73 -2.35 -0.02", "W -0.59 3.61 -0.03", "Se 4.35 2.51 -1.73", "Se 1.10 -3.22 1.69", "Se -2.19 2.53 1.65", "Se 4.32 2.50 1.58"], "next_states_found": [{"higher_by_eV": {"HSE06": 0.09}, "net_spin_μB": 1, "structure": "One Zn lies 0.32 Å along the normal and 0.53 Å sideways from a site of W, with 5 Se at 2.45 (×2), 2.55 and 2.58 (×2) Å and 2 W at 2.93 Å. From it, that site's other neighbours are 1 Se at 3.54 Å. One H lies 1.63 Å along the normal and 0.72 Å sideways from a site of W, with 1 Se at 1.50 Å. The Zn and the H are 2.36 Å apart."}]}], "lowest_neutral_shapes_of_the_search": [{"method": "r²SCAN+rVV10, roughly, in the small cell", "above_the_lowest_eV": 0.0, "net_spin_μB": 3, "structure": "One Zn lies 0.28 Å along the normal and 0.43 Å sideways from a site of W, with 5 Se at 2.46 (×2), 2.48 and 2.55 (×2) Å and 2 W at 3.02 Å. From it, that site's other neighbours are 1 Se at 3.20 Å. One H lies 1.19 Å beyond the sheet's outer plane of atoms, leaning from its nearest atom, with 1 Se at 1.48 Å. The Zn and the H are 4.68 Å apart."}, {"method": "r²SCAN+rVV10, roughly, in the small cell", "above_the_lowest_eV": 0.11, "net_spin_μB": 3, "structure": "One Zn lies 0.32 Å along the normal and 0.43 Å sideways from a site of W, with 5 Se at 2.46 (×2), 2.47, 2.58 and 2.60 Å and 2 W at 3.02 Å. From it, that site's other neighbours are 1 Se at 3.52 Å. One H lies 1.67 Å along the normal and 0.78 Å sideways from a site of W, with 1 Se at 1.49 Å. The Zn and the H are 2.36 Å apart."}], "the_same_neutral_atoms_as_another_defect": {"lower_by_eV": {"HSE06": 0.07, "r²SCAN+rVV10": 0.11}, "method": "HSE06", "net_spin_μB": 1, "structure": "One Zn lies 0.19 Å sideways from a site of W, with 6 Se at 2.54 (×2), 2.62 (×2), 2.67 and 2.71 Å and 4 W at 3.25, 3.27, 3.34 and 3.37 Å. One H lies in the sheet's middle plane, bridging two atoms, with 2 W at 1.83 and 1.85 Å. The Zn and the H are 2.26 Å apart."}, "run_times": ["r²SCAN+rVV10 single point in our DFT code (48 atoms): 18 s on 4 vCPUs (AMD EPYC).", "r²SCAN+rVV10 rough relaxations of the search, up to eight in turn, in our DFT code, 19 runs (49 atoms): 170 to 2,240 s each on 4 vCPUs (AMD EPYC 9755).", "relaxations with a learned potential, and not DFT (49 atoms): 7 s on one shared H100.", "r²SCAN+rVV10 single point in our DFT code, 7 runs (108 to 109 atoms): 47 to 295 s each on 16 vCPUs (AMD EPYC, AMD EPYC 9755).", "r²SCAN+rVV10 relaxation in our DFT code, 17 runs (109 atoms): 167 to 871 s each on 16 vCPUs (AMD EPYC 9755, Intel Xeon 6975P-C).", "HSE06 single point in our DFT code (108 atoms): 17 s on one H200.", "HSE06 relaxation in our DFT code, 17 runs (109 atoms): 19 to 48 s each on one H100.", "r²SCAN+rVV10 search for a lower electronic state in our DFT code, 11 runs (109 atoms): 601 to 3,300 s each on 16 vCPUs (AMD EPYC 9755, Intel Xeon 6975P-C).", "HSE06 search for a lower electronic state in our DFT code, 9 runs (109 atoms): 58 to 85 s each on one H100.", "screened hybrid single point in our DFT code (108 atoms): 36 s on one H200.", "screened hybrid single point with a search for a lower electronic state in our DFT code, 5 runs (109 atoms): 141 to 179 s each on one H100.", "rev-vdW-DF2 single point in our DFT code (108 atoms): 42 s on 16 vCPUs (AMD EPYC).", "rev-vdW-DF2 relaxation with a search for a lower electronic state in our DFT code, 5 runs (109 atoms): 478 to 750 s each on 16 vCPUs (AMD EPYC 9755, Intel Xeon 6975P-C).", "r²SCAN+rVV10 spin–orbit single point in our DFT code (108 atoms): 15 s on one H200.", "r²SCAN+rVV10 spin–orbit single point with a search for a lower electronic state in our DFT code, 5 runs (109 atoms): 58 to 176 s each on one H100."]}